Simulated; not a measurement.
{"formula": "Sr3RhZn3", "space_group": "C2/m", "property": "electric field gradients and quadrupole couplings", "method": {"name": "r²SCAN", "program": "dft", "known_error": "In our tests on 74 crystals, 83 quadrupole couplings of various elements lay typically 10% from the measured ones, and within 25% four times in five, though small ones can be far off."}, "notes": ["The gradients are for atoms at rest. Vzz is the tensor's principal value of largest size. A coupling is the size of eQVzz/h, for the isotope's tabulated quadrupole moment Q (Stone, IAEA, INDC(NDS)-0833, 2021). A site's number counts its element's sites in the structure's order."], "caution": "Some of these results are doubtful; see the notes after them.", "structure": {"cell": {"a": 11.523, "b": 4.384, "c": 15.761, "beta": 107.49}, "sites": [["Sr", "4i", 0.0247, 0, 0.391], ["Sr", "4i", 0.1073, 0, 0.9213], ["Sr", "4i", 0.2544, 0, 0.2445], ["Rh", "4i", 0.275, 0, 0.6148], ["Zn", "4i", 0.3117, 0, 0.462], ["Zn", "4i", 0.4042, 0, 0.9192], ["Zn", "4i", 0.4425, 0, 0.7614]], "relaxed_in": "r²SCAN", "starting_structure": "a calculated one from the Alexandria database"}, "values": {"sites": {"Sr1": {"Vzz_1e21_V_per_m2": 5.06, "asymmetry": 0.6, "isotope": "87Sr", "quadrupole_coupling_size_MHz": 37.3, "highest_NQR_line_MHz": 6.04}, "Sr2": {"Vzz_1e21_V_per_m2": 1.73, "asymmetry": 0.04, "isotope": "87Sr", "quadrupole_coupling_size_MHz": 12.7, "highest_NQR_line_MHz": 2.12}, "Sr3": {"Vzz_1e21_V_per_m2": 4.73, "asymmetry": 0.01, "isotope": "87Sr", "quadrupole_coupling_size_MHz": 34.9, "highest_NQR_line_MHz": 5.82}, "Rh": {"Vzz_1e21_V_per_m2": -2.92, "asymmetry": 0.3}, "Zn1": {"Vzz_1e21_V_per_m2": 4.92, "asymmetry": 0.18, "Vzz_axis": "at 71° to its shortest bond (to Rh)", "isotope": "67Zn", "quadrupole_coupling_size_MHz": 14.5, "highest_NQR_line_MHz": 4.32}, "Zn2": {"Vzz_1e21_V_per_m2": -4.95, "asymmetry": 0.51, "Vzz_axis": "at 36° to its shortest bond (to Zn)", "isotope": "67Zn", "quadrupole_coupling_size_MHz": 14.6, "highest_NQR_line_MHz": 4.19}, "Zn3": {"Vzz_1e21_V_per_m2": -7.94, "asymmetry": 0.51, "Vzz_axis": "at 14° to its shortest bond (to Rh)", "isotope": "67Zn", "quadrupole_coupling_size_MHz": 23.4, "highest_NQR_line_MHz": 6.71}}}, "ground_state": {"method": "r²SCAN", "program": "dft", "energy_above_hull_meV_per_atom": 20, "magnetic_order": "none"}, "notes_on_the_results": {"notes": ["At Sr1, Sr2, Sr3 and Rh, a coarser mesh of k-points may change the gradient by up to a quarter, or by 0.04 × 10²¹ V/m² where it is small."]}, "run_times": {"this_property": ["r²SCAN single point with electric field gradients, 2 runs (14 atoms): 22 s (288 k-points) and 26 s (540 k-points) on 16 vCPUs (AMD EPYC)."]}}